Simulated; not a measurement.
{"formula": "K2Ag2SnTe4", "space_group": "Fmm2", "property": "band gap", "method": {"name": "HSE06, without phonons or spin–orbit coupling, but for the values that name the coupling", "program": "dft", "known_error": "In our tests on 80 compounds of Cu or Ag, HSE06 missed the measured gap by 0.35 eV on average, and was usually too narrow."}, "notes": ["The change that spin–orbit coupling makes to the gap is from HSE06 made self-consistent with it.", "Coordinates of k are in the reciprocal axes of the conventional cell."], "structure": {"cell": {"a": 12.072, "b": 12.431, "c": 7.58}, "sites": [["K", "8b", 0.25, 0.25, 0], ["Ag", "8c", 0, 0.1133, 0.0958], ["Sn", "4a", 0, 0, 0.5197], ["Te", "8c", 0, 0.1761, 0.7451], ["Te", "8d", 0.1772, 0, 0.2828]], "relaxed_in": "r²SCAN+rVV10", "starting_structure": "a calculated one, made by putting other elements into a structure from the Materials Project or the Crystallography Open Database and relaxing it with the learned potential PET-OMat"}, "values": {"band_gap_eV": 0.99, "gap_type": "direct", "valence_top_at": "zone-boundary point k = (1, 1, 0)", "conduction_bottom_at": "zone-boundary point k = (1, 1, 0)", "least_direct_gap_eV": 0.99, "band_gap_with_spin_orbit_eV": 0.99, "least_direct_gap_with_spin_orbit_eV": 0.99}, "ground_state": {"method": "r²SCAN+rVV10", "program": "dft", "energy_above_hull_meV_per_atom": 1, "band_gap_eV": 0.54, "band_gap_with_spin_orbit_eV": 0.56, "magnetic_order": "none"}, "run_times": {"this_property": ["HSE06 single point with band energies, 2 runs (9 atoms, bands at 1 k-point): 12 s (3×3×3 k-mesh) and 21 s (4×4×4 k-mesh) on 16 vCPUs (AMD EPYC).", "HSE06 single point (9 atoms, 4×4×4 k-mesh): 21 s on 16 vCPUs (AMD EPYC).", "HSE06+SOC single point with band energies (9 atoms, 3×3×3 k-mesh, bands at 1 k-point): 39 s on 32 vCPUs (AMD EPYC).", "Together these used 35 vCPU-minutes."]}}